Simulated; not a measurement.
{"formula": "VAl13", "space_group": "C2/m", "property": "electric field gradients and quadrupole couplings", "method": {"name": "r²SCAN", "program": "dft", "known_error": "In our tests on 74 crystals, 83 quadrupole couplings of various elements lay typically 10% from the measured ones, and within 25% four times in five, though small ones can be far off."}, "notes": ["The gradients are for atoms at rest. Vzz is the tensor's principal value of largest size. A coupling is the size of eQVzz/h, for the isotope's tabulated quadrupole moment Q (Stone, IAEA, INDC(NDS)-0833, 2021). A site's number counts its element's sites in the structure's order."], "caution": "Some of these results are doubtful; see the notes after them.", "values": {"sites": {"V": {"Vzz_1e21_V_per_m2": 0.9, "asymmetry": 0.89, "isotope": "51V", "quadrupole_coupling_size_MHz": 1.13, "highest_NQR_line_MHz": 0.222}, "Al1": {"Vzz_1e21_V_per_m2": -3.53, "asymmetry": 0.21, "Vzz_axis": "along c (towards a neighbouring V)", "isotope": "27Al", "quadrupole_coupling_size_MHz": 12.5, "highest_NQR_line_MHz": 3.72}, "Al2": {"Vzz_1e21_V_per_m2": -2.41, "asymmetry": 0.12, "Vzz_axis": "towards a neighbouring V", "isotope": "27Al", "quadrupole_coupling_size_MHz": 8.56, "highest_NQR_line_MHz": 2.56}, "Al3": {"Vzz_1e21_V_per_m2": 1.24, "asymmetry": 0.81, "Vzz_axis": "along c", "isotope": "27Al", "quadrupole_coupling_size_MHz": 4.41, "highest_NQR_line_MHz": 1.2}, "Al4": {"Vzz_1e21_V_per_m2": 1.81, "asymmetry": 0.95, "Vzz_axis": "at 59° to its shortest bond (to Al)", "isotope": "27Al", "quadrupole_coupling_size_MHz": 6.4, "highest_NQR_line_MHz": 1.71}, "Al5": {"Vzz_1e21_V_per_m2": -2.38, "asymmetry": 0.23, "Vzz_axis": "towards a neighbouring V", "isotope": "27Al", "quadrupole_coupling_size_MHz": 8.45, "highest_NQR_line_MHz": 2.51}}}, "structure": {"cell": {"a": 10.803, "b": 8.17, "c": 5.21, "beta": 103.06}, "sites": [["V", "2a", 0, 0, 0], ["Al", "2c", 0, 0, 0.5], ["Al", "4i", 0.2336, 0, 0.8967], ["Al", "4i", 0.3908, 0, 0.5851], ["Al", "8j", 0.0773, 0.2857, 0.8054], ["Al", "8j", 0.1791, 0.1775, 0.2995]], "relaxed_in": "r²SCAN", "starting_structure": "a calculated one from the Open Quantum Materials Database"}, "ground_state": {"method": "r²SCAN", "program": "dft", "energy_above_hull_meV_per_atom": 68, "magnetic_order": "none"}, "notes_on_the_results": {"notes": ["By Löwdin's projections, Al1's p orbital along the axis of Vzz holds 0.83 electrons, and the two across it 0.66 each on average; Al2's p orbital along the axis of Vzz holds 0.77 electrons, and the two across it 0.65 each on average; Al5's p orbital along the axis of Vzz holds 0.77 electrons, and the two across it 0.67 each on average. These counts move charge from anions to cations, so they compare only between sites with like neighbours, and to about 0.03 electron. In our tests an imbalance of under 0.2 electron followed the gradient poorly.", "At V, a coarser mesh of k-points may change the gradient by up to a quarter, or by 0.04 × 10²¹ V/m² where it is small.", "Where the asymmetry is near 1, Vzz's sign and axis say little."]}, "run_times": {"this_property": ["r²SCAN single point with electric field gradients, 2 runs (14 atoms): 5 s (384 k-points) and 13 s (864 k-points) on 16 vCPUs (AMD EPYC).", "r²SCAN single point (14 atoms, 384 k-points): 10 s on 16 vCPUs (AMD EPYC).", "Together these used 7.5 vCPU-minutes."]}}